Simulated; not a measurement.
{"material": "amorphous Fe₆₂Co₂₆Zr₁₂", "nominal_atomic_percent": {"Co": 26.0, "Fe": 62.0, "Zr": 12.0}, "how_its_cells_were_made": "The learned potential PET-OMat-S 1.0 cooled 4 melts of about 100 atoms (starting temperature 1700 to 1900 K) at 14 to 40 K/ps, with its pressure corrected to DFT's, to 45% of their starting temperature, and then to 300 K in a few ps. VASP, in r²SCAN at one k-point, with collinear spin from a ferromagnetic start, then relaxed each glass's atoms and volume at 0 K. So fast a quench leaves more disorder than a real glass has, and the composition may really crystallise or unmix.", "cell": "Number 1 of 4. One cell's values scatter about the glass's.", "atoms_in_the_cell": {"Co": 26, "Fe": 62, "Zr": 12}, "structure": {"method": "A learned potential's quench, relaxed in r²SCAN by VASP.", "cubic_cell_side_angstrom": 10.91, "positions_angstrom": {"Co": [[2.98, 0.47, 6.59], [0.37, 8.03, 8.0], [6.13, 8.66, 0.62], [5.65, 7.21, 7.79], [1.08, 10.28, 8.13], [7.95, 4.21, 1.52], [8.92, 7.54, 8.59], [10.05, 6.22, 6.91], [3.77, 2.94, 3.72], [6.06, 3.52, 4.8], [1.03, 7.06, 5.65], [8.54, 4.57, 5.52], [4.64, 1.85, 8.2], [1.84, 1.21, 1.95], [5.08, 1.75, 1.4], [5.74, 3.89, 2.31], [4.18, 7.2, 0.47], [7.64, 1.7, 1.36], [10.43, 4.7, 0.98], [0.96, 2.63, 0.16], [9.04, 9.54, 4.38], [3.5, 1.6, 10.5], [4.82, 5.48, 4.26], [8.64, 0.65, 3.38], [6.19, 10.54, 2.13], [1.59, 2.99, 5.61]], "Fe": [[8.38, 7.87, 0.24], [0.89, 6.05, 3.03], [4.25, 0.43, 3.24], [9.59, 6.9, 4.37], [10.76, 4.0, 9.31], [6.69, 0.83, 8.0], [10.06, 2.52, 2.07], [3.74, 6.36, 9.19], [1.44, 0.29, 10.39], [8.01, 3.11, 3.51], [10.49, 1.26, 9.21], [0.49, 8.38, 3.6], [3.98, 3.46, 6.26], [3.24, 3.19, 1.31], [0.16, 4.92, 5.2], [10.17, 0.58, 0.84], [8.59, 5.55, 10.7], [8.01, 10.2, 0.85], [6.27, 1.58, 3.52], [2.52, 4.98, 4.71], [1.47, 9.7, 5.44], [10.32, 2.64, 4.49], [5.22, 1.19, 5.79], [2.2, 1.13, 4.42], [8.95, 6.53, 2.08], [6.39, 10.08, 4.5], [2.33, 7.71, 1.88], [3.35, 3.75, 9.61], [10.24, 8.79, 6.16], [2.42, 9.79, 3.22], [5.43, 9.82, 7.06], [4.72, 8.6, 9.51], [0.11, 0.11, 3.35], [10.6, 6.49, 9.66], [6.34, 6.55, 9.96], [5.87, 0.27, 10.47], [3.94, 9.83, 5.08], [3.85, 6.0, 6.48], [7.94, 1.9, 5.61], [7.56, 8.34, 2.94], [0.01, 7.35, 1.01], [9.66, 9.16, 2.12], [3.5, 5.51, 2.41], [4.74, 4.94, 0.24], [10.31, 3.45, 6.92], [0.92, 9.69, 1.36], [7.94, 10.51, 6.31], [7.21, 5.79, 3.84], [1.31, 3.57, 2.97], [3.52, 10.71, 8.87], [9.74, 4.66, 3.25], [6.21, 5.4, 6.22], [6.47, 3.1, 7.13], [2.86, 7.47, 4.4], [5.12, 4.7, 8.31], [6.51, 6.21, 1.46], [8.66, 2.25, 8.08], [8.31, 0.75, 9.95], [5.23, 7.71, 5.45], [10.17, 9.47, 10.32], [9.19, 2.92, 10.68], [9.5, 10.15, 8.11]], "Zr": [[1.83, 2.13, 8.21], [10.63, 0.74, 6.19], [3.69, 10.14, 0.8], [1.84, 5.37, 0.25], [4.89, 8.13, 2.88], [1.63, 5.3, 7.71], [7.24, 9.27, 9.12], [8.14, 5.03, 8.22], [7.75, 7.74, 6.14], [1.88, 8.36, 10.05], [6.4, 3.03, 10.18], [3.04, 8.39, 7.22]]}}, "density": {"method": "The volume that VASP's r²SCAN gave after the learned potential's quench.", "known_error": "Against 31 measured amorphous metals it was 3% high on average, and its root-mean-square error in a change was 9%.", "g_per_cm3": 7.79}}